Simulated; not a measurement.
{"formula": "Ti3VC4", "space_group": "Cmmm", "property": "surface energy and work function", "of": {"face": "(1 1 0)", "termination": "half a plane of Ti, with 2 C at 1.26 Å beneath it as cut"}, "method": {"name": "r²SCAN on a slab", "program": "dft", "known_error": "In our r²SCAN tests, work functions were 0.2 eV too low on average and up to 0.7 (37 faces of 16 crystals), and five elements' mean surface energies within 21% of measurement; compounds' are untested."}, "notes": ["The surface stress is rough: in our test on one face of a metal, it went from 0.8 to 1.9 N/m with the mesh and the thickness.", "The cut leaves half of one plane on each side, and a face that ends in a whole plane can have very different values.", "The slab is bare and stoichiometric. A learned potential (PET-OMat) chose its cut and starting positions, from which r²SCAN relaxed it. A reconstruction may have been missed, and no other thickness was tried."], "values": {"surface_energy_J_per_m2": 4.2, "work_function_eV": 2.88, "tensile_surface_stress_averaged_over_directions_N_per_m": 0.2, "outer_atoms_move_out_from_slab_middle_A": {"Ti": -0.23}}, "structure": {"cell": {"a": 6.057, "b": 8.547, "c": 3.025}, "sites": [["Ti", "2a", 0, 0, 0], ["Ti", "4f", 0.25, 0.25, 0.5], ["V", "2b", 0.5, 0, 0], ["C", "4h", 0.2564, 0, 0.5], ["C", "4i", 0, 0.2533, 0]], "relaxed_in": "r²SCAN", "starting_structure": "a calculated one from the Alexandria database", "slab": {"atoms": 48, "thickness_A": 14.8, "surface_cell": {"a": 5.24, "b": 6.05, "gamma": 90.0}}}, "ground_state": {"method": "r²SCAN", "program": "dft", "energy_above_hull_meV_per_atom": 14, "magnetic_order": "none"}, "notes_on_the_results": {"notes": ["The cut breaks 44.2 Ti–Ti (3.02 to 3.03 Å), 37.9 Ti–C (2.14 to 2.17 Å) and 18.9 Ti–V (3.02 to 3.03 Å) bonds per nm², for the two new faces together."]}, "run_times": {"this_property": ["The learned potential PET-OMat, first guess at the structure, which DFT may not use (8 atoms): 8 s on 4 vCPUs (Intel Xeon).", "The learned potential PET-OMat, screening and relaxations of candidate slabs, 3 runs (at most 112 atoms): from 28 s (1 face) to 1.9 min (13 faces) on 16 vCPUs, summing to 4.1 min.", "r²SCAN relaxation in a fixed cell, 2 runs (cell with vacuum, 5 steps): 1.7 min (40 atoms, 36 k-points) and 2.9 min (24 atoms, 72 k-points) on 4 vCPUs.", "r²SCAN single point, 4 runs: from 25 s (8 atoms, 2,511 k-points) to 61 s (40 atoms, 81 k-points, cell with vacuum) on 4 vCPUs, summing to 2.8 min.", "r²SCAN relaxation in a fixed cell (48 atoms, 42 k-points, cell with vacuum, 5 steps): 60 s on 16 vCPUs (AMD EPYC).", "r²SCAN single point, 2 runs: 20 s (16 atoms, 1,386 k-points) and 51 s (48 atoms, 99 k-points, cell with vacuum) on 16 vCPUs (AMD EPYC).", "Together these used 2.2 vCPU-hours.", "These runs were for 3 cuts of its faces together."]}}